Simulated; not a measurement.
{"formula": "ZnScAlS4", "space_group": "Imma", "property": "electronic permittivity and Born charges", "method": {"name": "HSE06 perturbation theory, with the ions held, on the structure from r²SCAN", "program": "dft", "known_error": "In our tests of HSE06 on 19 crystals without moments, the electronic permittivity was typically 2% from the measured one, and at worst 35% too low."}, "notes": ["The indices and the reflectance, at normal incidence, hold well below the gap and above the vibrations, and the polarisability is by Clausius and Mossotti's relation. A single permittivity is a mean over directions, and the single index and the reflectance follow from the mean electronic permittivity. The principal indices are listed lowest first, and the birefringence is their spread.", "Tensors have x along a and y in the plane of a and b, and a Born tensor is that of the atom at its site's listed position, with a row for each direction of the field. An element's sites are numbered in the structure's order.", "The structure's stability wasn't tested in HSE06.", "The remaining notes are on the crystal's structure and ground state.", "The gap in r²SCAN is typically 20 to 30% too narrow, by our tests."], "caution": "Some of these results are doubtful; see the notes after them.", "structure": {"cell": {"a": 7.251, "b": 7.246, "c": 10.311}, "sites": [["Zn", "4e", 0, 0.25, 0.6263], ["Sc", "4c", 0.25, 0.25, 0.25], ["Al", "4a", 0, 0, 0], ["S", "8h", 0, 0.0051, 0.2365], ["S", "8i", 0.2276, 0.25, 0.0012]], "relaxed_in": "r²SCAN", "starting_structure": "a calculated one from the Alexandria database"}, "values": {"electronic_permittivity": 5.98, "refractive_index": 2.45, "principal_refractive_indices": [2.432, 2.436, 2.468], "birefringence": 0.036, "reflectance_below_the_gap": 0.176, "electronic_polarisability_Å3_per_formula_unit": 20.2, "electronic_permittivity_tensor": [[6.09, 0, 0], [0, 5.93, 0], [0, 0, 5.92]], "born_charges_e": [{"site": "Zn", "mean": 2.46, "tensor": [[2.49, 0, 0], [0, 2.44, 0], [0, 0, 2.44]]}, {"site": "Sc", "mean": 3.57, "tensor": [[4.11, 0, 0.72], [0, 3.11, 0], [0.67, 0, 3.48]]}, {"site": "Al", "mean": 3.16, "tensor": [[2.75, 0, 0], [0, 3.5, 0.55], [0, 0.48, 3.24]]}, {"site": "S1", "mean": -2.34, "tensor": [[-2.23, 0, 0], [0, -2.55, 0.29], [0, 0.28, -2.25]]}, {"site": "S2", "mean": -2.25, "tensor": [[-2.45, 0, 0.33], [0, -1.98, 0], [0.32, 0, -2.33]]}]}, "ground_state": {"method": "r²SCAN", "program": "dft", "energy_above_hull_meV_per_atom": 38, "magnetic_order": "none"}, "notes_on_the_results": {"notes": ["Where the gap without exact exchange is narrow or closed, as it is here, HSE06's electronic permittivity can be far off."]}, "run_times": {"this_property": ["HSE06 single point (14 atoms, 3×3×3 k-mesh): 12 s on 16 vCPUs (AMD EPYC).", "HSE06 DFPT permittivity and Born charges with their ground state (14 atoms, 3×3×3 k-mesh, 6×6×6 k-mesh for the field's response in a reduced basis, 288-point k-mesh for the sum of the electric susceptibility, 2×2×2 k-mesh for the exact exchange in that response): 17 min on 16 vCPUs (AMD EPYC).", "Together these used 4.5 vCPU-hours."]}}